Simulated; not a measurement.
{"formula": "Zr3Ti2Bi3", "space_group": "P6_3/mcm", "property": "electric field gradients and quadrupole couplings", "method": {"name": "r²SCAN", "program": "dft", "known_error": "In our tests on 74 crystals, none a known magnet or with a U, 83 quadrupole couplings lay typically 10% from the measured ones, but small ones can be far off, and in four salts with nearly degenerate d orbitals Fe's Mössbauer splittings were mostly 1.6 to 3 times too large."}, "notes": ["The gradients are for atoms at rest. Vzz is the tensor's principal value of largest size. A coupling is the size of eQVzz/h, for the isotope's tabulated quadrupole moment Q (Stone, IAEA, INDC(NDS)-0833, 2021, and for Bi arXiv:2503.19488). The gradients are calculated with harder PAW data than usual, which can change the gradients at elements other than Bi by about a tenth.", "Spin–orbit coupling is left out, which can move the gradients at and beside Bi. In our tests it moved some heavy elements' by next to nothing, and Bi's in Bi₂Se₃ by over half.", "The gradients are those of the magnetic state, whose order, uneven filling of the orbitals or slight distortion can give a site a gradient or an asymmetry that the structure's symmetry forbids. Where it makes a site's atoms differ, the largest is given. An NQR line leaves out the hyperfine field of that order, which would split it."], "caution": "Some of these results are doubtful; see the notes after them.", "structure": {"cell": {"a": 8.469, "c": 5.699}, "sites": [["Zr", "6g", 0.2364, 0, 0.25], ["Ti", "4d", "1/3", "2/3", 0], ["Bi", "6g", 0.6016, 0, 0.25]], "relaxed_in": "r²SCAN", "starting_structure": "a calculated one from the Alexandria database"}, "values": {"sites": {"Zr": {"Vzz_1e21_V_per_m2": -0.18, "asymmetry": 0.28, "isotope": "91Zr", "quadrupole_coupling_size_MHz": 0.771, "highest_NQR_line_MHz": 0.228}, "Ti": {"Vzz_1e21_V_per_m2": -3.18, "asymmetry": 0.0, "isotope": "49Ti", "quadrupole_coupling_size_MHz": 19.0, "highest_NQR_line_MHz": 4.07}, "Bi": {"Vzz_1e21_V_per_m2": 26.0, "asymmetry": 0.48, "Vzz_axis": "along c", "isotope": "209Bi", "quadrupole_coupling_size_MHz": 265, "highest_NQR_line_MHz": 43.4}}}, "ground_state": {"method": "r²SCAN", "program": "dft", "energy_above_hull_meV_per_atom": 74, "magnetic_order": "ferromagnetic", "kind_of_order_is_decided_in_this_method": false}, "notes_on_the_results": {"notes": ["By Löwdin's projections, Bi's p orbital along the axis of Vzz holds 1.17 electrons, and the two across it 1.27 each on average. These counts move charge from anions to cations, so they compare only between sites with like neighbours, and to about 0.03 electron. In our tests an imbalance of under 0.2 electron followed the gradient poorly.", "At Zr and Ti, a coarser mesh of k-points may change the gradient by up to a quarter, or by 0.04 × 10²¹ V/m² where it is small.", "The remaining notes are on the crystal's structure and ground state.", "The magnetic order is undecided, since the lowest states are too close to rank with confidence. DFT often gives a metal weak moments that the real one lacks, so this one's may not be real."]}, "run_times": {"this_property": ["r²SCAN single point with electric field gradients, 2 runs (16 atoms, spin-polarised, 800 eV cutoff): 2.5 min (324 k-points) and 3.4 min (704 k-points) on 16 vCPUs (Intel Xeon).", "r²SCAN single point (16 atoms, 324 k-points, spin-polarised): 1.8 min on 16 vCPUs (Intel Xeon).", "Together these used 2.0 vCPU-hours."]}}